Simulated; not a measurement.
{"formula": "C14H10F4N2O4", "space_group": "P-1", "property": "Bader charges", "method": {"name": "r²SCAN+rVV10, with Bader's analysis of the density", "program": "our DFT code", "known_error": "In our tests on over 100 crystals, our DFT code's and VASP's mean charges of an element differed by 0.01 e in the median, and by about 0.3 e at most, in perchlorates, where our DFT code's match a calculation with all the electrons."}, "notes": ["Sites are numbered by element in the order of the structure's list, and are given only where an element's atoms differ by 0.05 e or more.", "A Bader charge is not an oxidation state: in a salt it's usually smaller, and in an alloy it also counts how the atoms share the space.", "Our own script averages the atoms' charges, and gives any maximum of the density on a bond between two like atoms of a non-metal or metalloid to those atoms.", "The remaining notes are on the crystal's structure and ground state.", "In a crystal of molecules, the gap in r²SCAN+rVV10 was typically 35 to 45% narrower than by G₀W₀ in our tests."], "values": {"mean_charges_e": {"C": 0.59, "H": 0.19, "O": -1.22, "N": -1.32, "F": -0.67}, "charges_of_unlike_sites_e": {"C1": 0.65, "C2": 0.59, "C3": -0.03, "C4": 1.74, "C5": 0.05, "C6": 0.54, "C7": 0.57, "C8": 0.04, "C9": 1.76, "C10": 0.54, "C11": 0.55, "C12": -0.02, "C13": 0.63, "C14": 0.63, "H1": 0.07, "H2": 0.63, "H3": 0.14, "H4": 0.08, "H5": 0.09, "H6": 0.64, "H7": 0.13, "H8": 0.06, "H9": 0.07, "H10": 0.03}, "mean_basin_volumes_Å3": {"C": 8.1, "H": 5.0, "O": 16.6, "N": 13.9, "F": 15.0}}, "structure": {"cell": {"a": 7.542, "b": 8.881, "c": 11.488, "alpha": 93.74, "beta": 106.55, "gamma": 117.23}, "sites": [["C", "2i", 0.085, 0.2714, 0.0147], ["C", "2i", 0.1006, 0.2003, 0.1182], ["C", "2i", 0.206, 0.9279, 0.5869], ["C", "2i", 0.2025, 0.374, 0.8388], ["C", "2i", 0.2098, 0.2817, 0.9428], ["C", "2i", 0.2267, 0.66, 0.6233], ["C", "2i", 0.2371, 0.7806, 0.5494], ["C", "2i", 0.2411, 0.1369, 0.1553], ["C", "2i", 0.2614, 0.072, 0.2729], ["C", "2i", 0.2763, 0.5047, 0.4817], ["C", "2i", 0.2919, 0.6249, 0.4077], ["C", "2i", 0.3295, 0.6047, 0.2888], ["C", "2i", 0.3471, 0.215, 0.9779], ["C", "2i", 0.3624, 0.1439, 0.0821], ["H", "2i", 0.036, 0.8827, 0.5651], ["H", "2i", 0.2201, 0.3832, 0.6777], ["H", "2i", 0.2012, 0.6724, 0.7108], ["H", "2i", 0.2664, 1.0293, 0.5372], ["H", "2i", 0.1851, 0.5679, 0.2091], ["H", "2i", 0.2739, 0.8793, 0.3425], ["H", "2i", 0.2877, 0.3917, 0.4528], ["H", "2i", 0.2827, 0.9806, 0.6875], ["H", "2i", 0.4557, 0.7261, 0.2824], ["H", "2i", 0.3742, 0.5048, 0.282], ["O", "2i", 0.1916, 0.5062, 0.8506], ["O", "2i", 0.2115, 0.3015, 0.7384], ["O", "2i", 0.2694, 0.9278, 0.2621], ["O", "2i", 0.2683, 0.1505, 0.3665], ["N", "2i", 0.2441, 0.523, 0.5888], ["N", "2i", 0.2703, 0.7612, 0.4425], ["F", "2i", 0.0271, 0.8097, 0.8189], ["F", "2i", 0.0564, 0.6755, 0.016], ["F", "2i", 0.4725, 0.223, 0.9147], ["F", "2i", 0.5017, 0.0876, 0.1129]], "relaxed_in": "r²SCAN+rVV10", "starting_structure": "a measured one from the Crystallography Open Database"}, "ground_state": {"method": "r²SCAN+rVV10", "program": "our DFT code", "energy_above_hull_meV_per_atom": 303, "magnetic_order": "none"}, "notes_on_the_results": {"notes": ["The remaining notes are on the crystal's structure and ground state.", "Its volume ends 10% smaller than in the measured structure from which it began. The calculation leaves out thermal and zero-point expansion."]}, "run_times": {"this_property": ["Our DFT code, r²SCAN+rVV10 single point with Bader charges (68 atoms, 80 k-points): 55 s on 16 vCPUs (Intel Xeon)."]}}